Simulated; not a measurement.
{"fragment": "cyclo[C(CCH2)CCHCHCH]", "formula": "C7H5", "face": "NiSi(111)", "about": "Part of a network of reactions for the thermal atomic layer deposition of NiSi on itself. The slab was cut from the crystal at rev-vdW-DF2's lattice (a = 5.156, b = 3.364, c = 5.600 Å), and is 8.2 Å thick, with its lowest 57% of atoms held and Ni and Si outermost. In rev-vdW-DF2 it had the lowest surface energy, by only 1 to 3%, of 39 endings of 9 low-index faces that aren't polar, each in its smallest cell, at chemical potentials midway between those of the film's equilibria with its two neighbouring solids. In rev-vdW-DF2's tests of this slab with Cl, CO and an adatom, a finer k-mesh than the energies' moved an energy of adsorption by up to 0.01 eV (0.8%), a wider cell (where the site was the same) by 0.009 eV (0.7%), and more held layers by 0.03 eV (2.3%), where the percentages are of those energies' mean size.", "method": "Plane-wave PAW DFT. rev-vdW-DF2 made the structures and vibrations, from starts that learned potentials proposed, and r²SCAN+rVV10, optB88-vdW and RPBE are single points on those structures. optB88-vdW is close kin to rev-vdW-DF2, so their agreement shows little, and RPBE has no dispersion, so it binds large fragments too weakly. A star marks what is adsorbed. Each fragment is alone in its cell on a clean face, where a film that grows is crowded and rough. Energies are electronic, with no zero-point energy unless they say so. The slab is Ni42Si48, with its lowest 51 atoms held, in a cell of 1.16 nm² by 27.5 Å, with a dipole correction. Its k-mesh is 2×2 shifted for structures and 3×3 shifted for energies, which are extrapolated from a Gaussian smearing of 0.2 eV. Each energy had a search for lower electronic states. rev-vdW-DF2's also tested for a magnet, and the other methods have spin only where it found one. Free molecules and solids were relaxed in rev-vdW-DF2 too, in cells and meshes of their own, and each method has one cutoff for them and the slab. Atoms count as bonded within 1.22 times the sum of their covalent radii plus 0.1 Å, and hollows of different stacking aren't told apart. Wavenumbers are with the slab held still, so by the reduced mass the stretch of a bond to one of its atoms is too low, by up to about half where that atom is much the lighter.", "search": "The learned potential PET-MAD relaxed 112 starts, which were made by docking it at random sites. It then tried 96 changes to the lowest. Another learned potential relaxed 144 more starts. DFT relaxed 5 of the proposed structures.", "known_errors": ["Against 9 binding energies of H, O and small molecules on Ru, Rh and Ir, derived from measurements, the mean absolute error was 0.33 eV (29% of the mean size) in rev-vdW-DF2, 0.49 (43%) in r²SCAN+rVV10, 0.33 (29%) in optB88-vdW and 0.29 (25%) in RPBE. In rev-vdW-DF2, all of them were too strong. RPBE's error is mostly that of NH₃ and two alkanes, which it binds too weakly or not at all. In rev-vdW-DF2, 7 differences between them of over 0.2 eV (0.61 on average) were 25% off, and 100% had the right sign. So rev-vdW-DF2 missed our pass mark (0.2 eV and 25%, with differences under 50% off and 85% right in sign). Trends between faces are barely tested. No measured case had a halogen, a precursor or a large ligand, or was on Mo or a compound.", "A random 75 early fragments were searched again, about three times as hard and from another seed. In rev-vdW-DF2 that found a state over 0.1 eV lower (3% of a mean formation energy) in 6 of them, by at most 0.8 eV. The larger ones among them had had about 50 to 65 starts on PET-MAD, where later ones have 112."], "first_starts_that_became_something_else_on_PET-MAD": {"[CH2][C]1[C]2[C][CH][CH][CH]12*": 1, "cyclo[C(CH2C)CCHCHCH]*": 1, "[C]1[CH2][C]2[CH][CH][CH][C]12*": 1, "[CH2][C]1[C]2[CH][CH][CH][C]12*": 1, "others": 2}, "formation_energy_eV": {"reaction": "7 CH4(g) → cyclo[C(CCH2)CCHCHCH]* + 11.5 H2(g)", "rev-vdW-DF2": 7.45, "r²SCAN+rVV10": 8.24, "optB88-vdW": 7.49, "RPBE": 9.64, "range": "2.19 eV, 27% of their mean size (0.79 eV without RPBE)", "signs": "agree"}, "in_rev-vdW-DF2": {"bonded": "C to 1 Si (×3); C to 2 Si; C to 1 Ni and 1 Si", "bonds_to_the_slab_Å": {"C1–Si(s)": [1.97], "C4–Si(s)": [1.93, 2.02], "C5–Si(s)": [2.32], "C6–Si(s)": [1.89], "C6–Ni(s)": [2.31], "C7–Si(s)": [2.03]}, "own_bonds_Å": {"C1–C4": 1.54, "C4–C5": 1.45, "C5–C6": 1.46, "C6–C7": 1.51, "C7–C9": 1.46, "C5–C11": 1.44, "C9–C11": 1.37}, "bader_charge_e": -2.86, "bader_charges_e": {"C1": -0.58, "C4": -1.08, "C5": -0.07, "C6": -0.79, "C7": -0.47, "C9": -0.02, "C11": -0.03}, "work_function_eV": {"clean": 4.92, "with_it": 4.24}, "d_band_centre_of_the_bonded_atoms_when_clean_eV": -2.19, "largest_move_of_a_slab_atom_Å": 0.47, "poses_and_their_eV_above_it_on_the_structures_mesh": [["C to 1 Si (×3); C to 2 Si; C to 1 Ni and 1 Si", 0.0], ["C to 1 Si; C to 2 Si; C to 1 Ni and 1 Si", 0.18], ["C to 1 Si; C to 2 Si", 0.18], ["C to 1 Si (×3); C to 1 Ni and 1 Si (×2); C to 1 Ni (×2)", 0.21]], "structure_Å": "C1 0.00 0.00 1.56; H2 -0.48 0.86 2.06; H3 0.67 -0.49 2.28; C4 -1.03 -0.97 0.96; C5 -1.33 -2.28 1.51; C6 -2.05 -3.34 0.80; C7 -1.69 -4.62 1.51; H8 -2.50 -5.35 1.69; C9 -0.90 -4.22 2.66; H10 -0.52 -4.92 3.41; C11 -0.67 -2.87 2.65; H12 -0.07 -2.32 3.37; Si(s) 1.04 0.64 0.01; Si(s) -2.16 -0.05 -0.30; Si(s) -0.11 -2.08 -0.46; Ni(s) -1.38 -3.78 -1.36; Si(s) -3.50 -3.05 -0.37; Si(s) -0.57 -5.50 0.06"}, "run_times": ["a search for a fragment's poses with the learned potential PET-MAD (102 atoms): 1,077 s on 16 vCPUs (AMD EPYC).", "relaxations with a learned potential, and not DFT (102 atoms): 35 s on one shared H100.", "rev-vdW-DF2 relaxation of a slab, 6 runs (90 to 102 atoms): 40 to 534 s each on 16 vCPUs (AMD EPYC, Intel Xeon).", "rev-vdW-DF2 single point on a slab, with a search for lower electronic states, 3 runs (90 to 102 atoms): 25 to 502 s each on 16 vCPUs (AMD EPYC).", "r²SCAN+rVV10 single point on a slab, with a search for lower electronic states, 2 runs (90 to 102 atoms): 171 to 249 s each on 16 vCPUs (AMD EPYC).", "optB88-vdW single point on a slab, with a search for lower electronic states, 2 runs (90 to 102 atoms): 38 to 114 s each on 16 vCPUs (AMD EPYC).", "RPBE single point on a slab, with a search for lower electronic states, 2 runs (90 to 102 atoms): 40 to 54 s each on 16 vCPUs (AMD EPYC).", "rev-vdW-DF2 force constants of an adsorbate by finite differences in the DFT code, 2 runs (102 atoms): 929 to 935 s each on 16 vCPUs (AMD EPYC)."]}